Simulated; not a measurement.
{"formula": "Y6SnAs2S3", "space_group": "C2/m", "property": "relaxed structure and formation energy", "method": {"name": "r²SCAN", "program": "dft", "known_error": "On compounds other than oxides and halides in our tests, it missed measured formation enthalpies by 0.06 eV per atom and volumes by 1.6% on average. Its competing phases and elements may have used any of our builds. Put on one zero, their energies agreed within 0.13 meV per atom in nine of ten, but about one magnetic run in fifty ended in another state."}, "notes": ["A learned potential took the relaxation's first steps, and DFT finished it. No distortion of lower symmetry was looked for, except any that an order of spins or orbitals brings, so the crystal may be unstable against one.", "The values with spin–orbit coupling rest on a further run, with no atom moved. All the others leave it out.", "The hull is built from a list of measured and predicted phases of these elements, in the same method. Most of those were relaxed by a learned potential and then loosely by DFT, which in a few left the potential's cell as it was.", "In our tests the cohesive energies of 22 transition metals missed by 0.4 eV per atom on average, and a compound carries its elements' errors in proportion.", "The states at the Fermi level are averaged over about 0.1 eV.", "A label such as Y1 counts that element's sites, in the structure's order.", "Our list of phases has no other structure of this formula, so none was compared."], "structure": {"cell": {"a": 17.739, "b": 4.071, "c": 8.148, "beta": 102.83}, "sites": [["Y", "4i", 0.168, 0, 0.5826], ["Y", "4i", 0.1706, 0, 0.0873], ["Y", "4i", 0.5002, 0, 0.2625], ["Sn", "2a", 0, 0, 0], ["As", "4i", 0.3325, 0, 0.6648], ["S", "2c", 0, 0, 0.5], ["S", "4i", 0.3327, 0, 0.1682]], "relaxed_in": "r²SCAN", "before_relaxation": {"source": "a calculated one from the Alexandria database", "space_group": "C2/m", "cell": {"a": 17.779, "b": 4.07, "c": 8.173, "beta": 102.9}, "sites": [["Y", "4i", 0.1681, 0, 0.5831], ["Y", "4i", 0.1717, 0, 0.0865], ["Y", "4i", 0.4997, 0, 0.265], ["Sn", "2a", 0, 0, 0], ["As", "4i", 0.3329, 0, 0.6655], ["S", "2c", 0, 0, 0.5], ["S", "4i", 0.3331, 0, 0.1685]]}}, "values": {"formation_energy_eV_per_atom": -1.874, "energy_above_hull_meV_per_atom": 44, "cohesive_energy_eV_per_atom": 5.42, "band_gap_eV": 0.0, "states_at_fermi_level_per_eV_per_atom": 0.31, "unenhanced_sommerfeld_coefficient_mJ_per_K2_per_mol_of_atoms": 0.73, "density_g_per_cm3": 5.2, "volume_Å3_per_atom": 23.91, "magnetic_order": "none", "formation_energy_with_spin_orbit_eV_per_atom": -1.875, "band_gap_with_spin_orbit_eV": 0.0, "states_at_fermi_level_with_spin_orbit_per_eV_per_atom": 0.31, "dimensions_of_bonding": 3, "is_polar": false, "nearest_neighbours_Å": {"Y–S": 2.8, "Y–As": 2.84, "Y–Sn": 2.95}, "neighbours": {"Y1": "3 As (1 at 2.84 and 2 at 2.86 Å) and 3 S (2 at 2.88 and 1 at 2.91 Å) [YAs₃S₃ octahedron]", "Y2": "3 S (1 at 2.80 and 2 at 2.90 Å), 2 As at 2.88 Å and 1 Sn at 2.95 Å", "Y3": "3 S (2 at 2.81 and 1 at 2.90 Å), 1 As at 2.90 Å and 2 Sn at 2.95 Å [YS₃As, with angles of 91, 93 and 177°]", "Sn": "6 Y at 2.95 Å [octahedron]", "As": "6 Y at 2.84 to 2.90 Å", "S1": "6 Y (4 at 2.81 and 2 at 2.91 Å)", "S2": "6 Y (1 at 2.80, 2 at 2.88 and 3 at 2.90 Å)"}, "shortest_distances_of_other_pairs_Å": {"Y–Y": 3.87}, "lowest_mixture_of_other_formulas": [{"formula": "Y3As2S", "space_group": "Immm", "share_of_atoms": 0.5, "formation_energy_eV_per_atom": -2.009, "structure_is_from": "Alexandria"}, {"formula": "Y5S6", "space_group": "C2/m", "share_of_atoms": 0.258, "formation_energy_eV_per_atom": -2.368, "structure_is_from": "Alexandria"}, {"formula": "Y5Sn3S", "space_group": "P6_3/mcm", "share_of_atoms": 0.234, "formation_energy_eV_per_atom": -1.273, "structure_is_by_analogy": true}, {"formula": "YSn2", "space_group": "Cmcm", "share_of_atoms": 0.008, "formation_energy_eV_per_atom": -0.639, "structure_is_from": "the Materials Project"}], "energy_above_that_mixture_meV_per_atom": 44}, "notes_on_the_results": {"notes": ["Through its 3 As and 3 S, Y1 shares edges with 12 Y, and corners with 6 Y (Y–As/S–Y 178 to 180°). Through its 2 As and 3 S, Y2 shares edges with 8 Y, and corners with 9 Y (Y–As/S–Y 92 to 179°). Through its 1 As and 3 S, Y3 shares edges with 5 Y, and corners with 10 Y (Y–S/As–Y 92 to 180°). That count leaves out Sn.", "The formation energy is relative to hcp Y (ferromagnetic in r²SCAN, unlike the real metal; the moments lower that metal by about 40 meV per Y atom), grey Sn, black As (not its usual form) and orthorhombic S₈.", "No lower state came from starting with parallel spins."]}, "run_times": {"relaxation_and_ground_state": ["The learned potential PET-MAD, first guess at the structure, which DFT may not use (12 atoms): 17 s on 4 vCPUs (AMD EPYC).", "r²SCAN single point, 2 runs (12 atoms): 13 s (36 k-points, spin-polarised) and 16 s (135 k-points, light settings) on 4 vCPUs (AMD EPYC).", "r²SCAN single point, 3 runs (12 atoms): from 8 s (135 k-points, spin-polarised, light settings) to 10 s (288 k-points) on 16 vCPUs (AMD EPYC), summing to 27 s.", "r²SCAN relaxation (12 atoms, 162 k-points, 5 steps): 15 s on 16 vCPUs (AMD EPYC).", "r²SCAN single point with band energies (12 atoms, 160 k-points, bands at 225 k-points): 17 s on 16 vCPUs (AMD EPYC).", "r²SCAN single point with density of states (12 atoms, 80 k-points, 640-point k-mesh for the density of states): 14 s on 16 vCPUs (AMD EPYC).", "r²SCAN+SOC single point with density of states (12 atoms, 80 k-points, 640-point k-mesh for the density of states): 52 s on 16 vCPUs (AMD EPYC).", "Together these used 36 vCPU-minutes."]}}